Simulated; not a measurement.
{"formula": "RbPu3F10", "space_group": "Fm-3m", "property": "relaxed structure and formation energy", "method": {"name": "r²SCAN", "program": "dft", "known_error": "On compounds of Pa to Cm in our tests, with or without rVV10, it missed over 50 measured formation enthalpies by 0.07 to 0.08 eV per atom and 147 volumes by 2.2% on average."}, "notes": ["A learned potential took the relaxation's first steps, and DFT finished it. No distortion of lower symmetry was looked for, except any that an order of spins or orbitals brings, so the crystal may be unstable against one.", "The hull is built from a list of measured and predicted phases of these elements, in the same method. Most of those were relaxed by a learned potential and then loosely by DFT, which in a few left the potential's cell as it was.", "In our tests the cohesive energies of Th to Cm missed by up to 1 eV per atom.", "The density takes Pu's mass number as 244.", "A label such as F1 counts that element's sites, in the structure's order.", "The formation energy is relative to bcc Rb, distorted δ-Pu (not its usual form, antiferromagnetic in r²SCAN, unlike the real metal) and F₂ molecules.", "Our list of phases has no other structure of this formula, so none was compared.", "A partly filled 5f shell has several states in r²SCAN, and a calculation can end in one that is up to 0.1 eV per atom above the lowest, with another gap and another ranking of the magnetic orders.", "The moments on plutonium are the spins alone, without the orbital moment, which opposes the spin and is usually as large or larger. The real moments on plutonium, and their order, may be quite different, or they may vanish. With five 5f electrons plutonium's real moment is about 1 μB at most, and with six it is zero, so a larger spin here doesn't mean a larger real moment.", "Plutonium has no stable isotope, so this crystal is radioactive.", "r²SCAN can choose the wrong magnetic order, or give one to a crystal that really has none."], "caution": "Some of these results are doubtful; see the notes after them.", "structure": {"cell": {"a": 12.134}, "sites": [["Rb", "8c", 0.25, 0.25, 0.25], ["Pu", "24e", 0.2603, 0, 0], ["F", "32f", 0.3878, 0.3878, 0.3878], ["F", "48h", 0, 0.1667, 0.1667]], "relaxed_in": "r²SCAN", "before_relaxation": {"source": "a calculated one from the Alexandria database", "space_group": "Fm-3m", "cell": {"a": 12.209}, "sites": [["Rb", "8c", 0.25, 0.25, 0.25], ["Pu", "24e", 0.2601, 0, 0], ["F", "32f", 0.3878, 0.3878, 0.3878], ["F", "48h", 0, 0.165, 0.165]]}}, "values": {"formation_energy_eV_per_atom": -3.974, "energy_above_hull_meV_per_atom": 43, "cohesive_energy_eV_per_atom": 5.35, "band_gap_eV": 0.74, "gap_is_direct": true, "least_direct_gap_eV": 0.74, "density_g_per_cm3": 7.49, "volume_Å3_per_atom": 15.95, "magnetic_order": "ferrimagnetic", "kind_of_order_is_decided_in_this_method": true, "net_moment_μB_per_formula_unit": 10.0, "dimensions_of_bonding": 3, "is_polar": false, "nearest_neighbours_Å": {"Pu–F": 2.32, "Rb–F": 2.89}, "neighbours": {"Rb": "16 F (4 at 2.89 and 12 at 3.35 Å)", "Pu": "8 F (4 at 2.32 and 4 at 2.47 Å) [PuF₈ square antiprism]", "F1": "3 Pu at 2.47 Å and 1 Rb at 2.89 Å", "F2": "2 Pu at 2.32 Å (149° apart) and 2 Rb at 3.35 Å"}, "lowest_mixture_of_other_formulas": [{"formula": "PuF3", "space_group": "P6_3cm", "share_of_atoms": 0.571, "formation_energy_eV_per_atom": -4.194, "structure_is_by_analogy": true}, {"formula": "RbPuF4", "space_group": "Pnma", "share_of_atoms": 0.429, "formation_energy_eV_per_atom": -3.783, "structure_is_by_analogy": true}], "energy_above_that_mixture_meV_per_atom": 43}, "notes_on_the_results": {"notes": ["Through its 8 F, Pu shares edges with 4 Pu, and corners with 4 Pu. That count leaves out Rb.", "A distortion to a lower symmetry shifts atoms by up to 0.09 Å, which is averaged out in the structure that is given.", "The band gap is direct, at X. Both edges of the gap belong to the majority spin. r²SCAN puts the filled 5f levels of plutonium too high and the empty ones too low, so the real gap may be much wider than r²SCAN's, as it was by 1.5 to 2 eV in our tests of three dioxides.", "Its bands and formation energy have no values with spin–orbit coupling, since the further runs for that didn't find the crystal's gap again, even without the coupling. In r²SCAN their gaps are 0.62 eV with it and 0.58 eV without it, on their own k-mesh."]}, "run_times": {"relaxation_and_ground_state": ["The learned potential PET-OMat, first guess at the structure, which DFT may not use (28 atoms): 12 s on 4 vCPUs (Intel Xeon).", "r²SCAN single point, 10 runs (28 atoms, spin-polarised): from 28 s to 11 min (both of those: 3×3×3 k-mesh, light settings) on 4 vCPUs (Intel Xeon), summing to 50 min.", "r²SCAN single point, 13 runs (spin-polarised): from 30 s (28 atoms, 5×5×5 k-mesh) to 19 min (56 atoms, 16 k-points, light settings) on 16 vCPUs (Intel Xeon), summing to 52 min.", "r²SCAN single point (56 atoms, 64 k-points, spin-polarised): 30 min on 32 vCPUs (Intel Xeon).", "r²SCAN relaxation, 7 runs (28 atoms, spin-polarised): from 86 s (4×4×4 k-mesh, 5 steps) to 66 min (48 k-points, 12 steps) on 16 vCPUs (Intel Xeon), summing to 2.9 h.", "r²SCAN relaxation, 2 runs (spin-polarised): 32 min (28 atoms, 128 k-points, 7 steps) and 79 min (56 atoms, 25 k-points, 10 steps) on 32 vCPUs (Intel Xeon).", "r²SCAN relaxation, with its SCF unconverged, 4 runs (spin-polarised): from 4.5 min (56 atoms, 25 k-points) to 9.1 min (28 atoms, 128 k-points) on 16 vCPUs (Intel Xeon), summing to 26 min.", "r²SCAN single point, with its SCF unconverged (56 atoms, 64 k-points, spin-polarised): 15 min on 16 vCPUs (Intel Xeon).", "r²SCAN single point with band energies, 3 runs (28 atoms, spin-polarised): from 11 min (3×3×3 k-mesh, bands at 16 k-points) to 14 min (4×4×4 k-mesh, bands at 106 k-points) on 16 vCPUs (Intel Xeon), summing to 37 min.", "r²SCAN+SOC single point with band energies, with its SCF unconverged, 2 runs (28 atoms, 3×3×3 k-mesh): 22 min (with a search for the band edges over many further k-points) and 35 min (bands at 16 k-points) on 16 vCPUs (Intel Xeon).", "r²SCAN+SOC single point with band energies, 2 runs (28 atoms, 3×3×3 k-mesh): 29 min (bands at 16 k-points) and 37 min (with a search for the band edges over many further k-points) on 16 vCPUs.", "Together these used 192 vCPU-hours."]}}